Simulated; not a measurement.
{"formula": "MgPdAl", "space_group": "Pnma", "property": "relaxed structure and formation energy", "method": {"name": "r²SCAN", "program": "dft", "known_error": "On alloys and other crystals with few anions or none in our tests, it missed measured formation enthalpies by 0.05 eV per atom and volumes by 1.5% on average. Its competing phases and elements may have used any of our builds. Put on one zero, their energies agreed within 0.13 meV per atom in nine of ten, but about one magnetic run in fifty ended in another state."}, "notes": ["The hull is built from a list of measured and predicted phases of these elements, in the same method. Most of those were relaxed by a learned potential and then loosely by DFT, which in a few left the potential's cell as it was.", "In our tests the cohesive energies of 22 transition metals missed by 0.4 eV per atom on average, and a compound carries its elements' errors in proportion.", "The states at the Fermi level are averaged over about 0.1 eV.", "The formation energy is relative to hcp Mg, fcc Pd (ferromagnetic in r²SCAN, unlike the real metal; the moments lower that metal by about 10 meV per Pd atom) and fcc Al."], "structure": {"cell": {"a": 6.012, "b": 4.152, "c": 7.99}, "sites": [["Mg", "4c", 0.0457, 0.25, 0.1683], ["Pd", "4c", 0.2614, 0.25, 0.8499], ["Al", "4c", 0.1486, 0.25, 0.5396]], "relaxed_in": "r²SCAN", "before_relaxation": {"source": "a guess, made by putting other elements into a known structure and scaling its cell", "space_group": "Pnma", "cell": {"a": 6.841, "b": 4.095, "c": 7.411}, "sites": [["Mg", "4c", 0.0204, 0.25, 0.1766], ["Pd", "4c", 0.2893, 0.25, 0.8836], ["Al", "4c", 0.1446, 0.25, 0.5654]]}}, "values": {"formation_energy_eV_per_atom": -0.643, "energy_above_hull_meV_per_atom": 24, "cohesive_energy_eV_per_atom": 3.78, "band_gap_eV": 0.0, "states_at_fermi_level_per_eV_per_atom": 0.32, "unenhanced_sommerfeld_coefficient_mJ_per_K2_per_mol_of_atoms": 0.75, "density_g_per_cm3": 5.25, "volume_Å3_per_atom": 16.62, "magnetic_order": "none", "dimensions_of_bonding": 3, "is_polar": false, "nearest_neighbours_Å": {"Pd–Al": 2.49, "Mg–Pd": 2.78}, "neighbours": {"Mg": "5 Pd (2 at 2.78, 2 at 2.79 and 1 at 2.86 Å), 4 Al (1 at 2.91, 2 at 2.96 and 1 at 3.03 Å) and 2 Mg at 3.28 Å", "Pd": "4 Al (1 at 2.49, 1 at 2.57 and 2 at 2.63 Å) and 5 Mg (2 at 2.78, 2 at 2.79 and 1 at 2.86 Å)", "Al": "4 Pd (1 at 2.49, 1 at 2.57 and 2 at 2.63 Å), 2 Al at 2.81 Å and 4 Mg (1 at 2.91, 2 at 2.96 and 1 at 3.03 Å)"}, "shortest_distances_of_other_pairs_Å": {"Pd–Pd": 3.4}, "lowest_mixture_of_other_formulas": [{"formula": "Mg3Pd2Al", "space_group": "Fd-3m", "share_of_atoms": 0.5, "formation_energy_eV_per_atom": -0.647, "structure_is_by_analogy": true}, {"formula": "Mg2Pd2Al3", "space_group": "C2/m", "share_of_atoms": 0.292, "formation_energy_eV_per_atom": -0.603, "structure_is_from": "OQMD"}, {"formula": "Pd2Al3", "space_group": "P-3m1", "share_of_atoms": 0.208, "formation_energy_eV_per_atom": -0.804, "structure_is_from": "the Materials Project"}], "energy_above_that_mixture_meV_per_atom": 24}, "notes_on_the_results": {"notes": ["DFT reaches this structure both by itself and after a learned potential has taken the relaxation's first steps. No distortion of lower symmetry was looked for, except any that an order of spins or orbitals brings, so the crystal may be unstable against one.", "Another structure of this formula, one from Alexandria in space group Imma, lies 5 meV per atom below the crystal, which counts as a tie, and has nearly the same volume.", "No lower state came from starting with parallel spins."]}, "run_times": {"relaxation_and_ground_state": ["The learned potential PET-MAD, first guess at the structure, which DFT may not use (12 atoms): 14 s on 4 vCPUs (AMD EPYC).", "r²SCAN single point, 6 runs (12 atoms): from 10 s (144 k-points, light settings) to 22 s (432 k-points) on 4 vCPUs (Intel Xeon), summing to 1.8 min.", "r²SCAN relaxation, 2 runs (12 atoms): 10 s (200 k-points, 7 steps) and 15 s (432 k-points, 6 steps) on 16 vCPUs (AMD EPYC).", "r²SCAN relaxation, 2 runs (12 atoms): 14 s (80 k-points, 5 steps) and 19 s (72 k-points, 10 steps) on 4 vCPUs (Intel Xeon).", "r²SCAN single point with band energies (12 atoms, 240 k-points, bands at 212 k-points): 9 s on 16 vCPUs (AMD EPYC).", "Together these used 19 vCPU-minutes."]}}